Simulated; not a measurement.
{"formula": "FeAuBr3Cl", "space_group": "P1", "property": "altermagnetism and spin splitting", "method": {"name": "r²SCAN+U+rVV10 (U = 2.5 eV on Fe)", "program": "dft", "known_error": "Its classing of a given order agreed with a second analysis for all 137 antiferromagnets in our tests, so it is as sure as the calculated order and structure."}, "notes": ["The values leave out spin–orbit coupling.", "The remaining notes are on the crystal's structure and ground state.", "In our tests on five chlorides and bromides, the gap in r²SCAN with a U was up to 1.5 eV too narrow.", "r²SCAN+U+rVV10 can choose the wrong magnetic order, or give one to a crystal that really has none."], "caution": "The crystal's structure or ground state is in some doubt; see the notes after the results.", "values": {"is_altermagnet": false, "largest_spin_moment_within_a_sphere_μB": 3.8}, "structure": {"cell": {"a": 5.585, "b": 5.83, "c": 6.736, "alpha": 113.95, "beta": 112.08, "gamma": 95.07}, "sites": [["Fe", "1a", 0, 0, 0], ["Au", "1a", 0.8525, 0.3541, 0.7013], ["Br", "1a", 0.1515, 0.0783, 0.7318], ["Br", "1a", 0.342, 0.8807, 0.228], ["Br", "1a", 0.5768, 0.6542, 0.7169], ["Cl", "1a", 0.8999, 0.3293, 0.2231]], "relaxed_in": "r²SCAN+U+rVV10 (U = 2.5 eV on Fe)", "starting_structure": "a calculated one from the Open Quantum Materials Database"}, "ground_state": {"method": "r²SCAN+U+rVV10", "program": "dft", "energy_above_hull_meV_per_atom": 113, "magnetic_order": "antiferromagnetic"}, "notes_on_the_results": {"notes": ["In the calculated order, spins are parallel out to 5.83 Å, and opposed in all of the Fe–Fe pairs at 6.68 Å and in all at 6.74 Å. The real crystal's pattern can be another.", "It isn't an altermagnet, since a translation takes one spin's atoms to the other's, which makes the two spins' bands the same at every k-point. None of the orders that were searched is one.", "The remaining notes are on the crystal's structure and ground state.", "The crystal's relaxation moved far from the starting structure."]}}